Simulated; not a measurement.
{"formula": "AgIr2S4", "space_group": "Fd-3m", "property": "orbital make-up of the electronic states", "method": {"name": "r²SCAN, with Löwdin's projections of the states", "program": "our DFT code", "known_error": "In our tests on 61 crystals, our DFT code and VASP agreed within 0.05 eV on a centre and 1 point on a share nine times in ten, but another choice of orbitals often changes a share by 10 to 60% of itself, and typically moves a centre by 0.1 eV, or by 0.3 for an early metal's d and 0.7 for a metal's p."}, "notes": ["Our DFT code projects the states on free atoms' orbitals, made orthogonal by Löwdin's method, and our own script averages over energy, so counts and shares are approximate.", "A shell's centre is the mean energy of the middle 80% of its filled states, over all its element's atoms, and its marks are the means around their 10% and 90% points. Its count includes its share of the bonds, so a formally empty shell has one too.", "Energies are from the Fermi level, and states are counted down to −12 eV, or −17 for S 3p. A shell may have gaps between its marks, so its centre is a mean and needn't be a level. Weight in a distant band can pull a mark far out, and the centre too.", "Densities of states are of both spins, and are converged to about 5%, except beside narrow peaks and in dips. Those at the Fermi level are averaged over about 0.1 eV, so beside a steep edge they take in its tail.", "The rest of the states lies in shells that aren't named, such as most elements' outer s, or in no orbital, as between the atoms. Most metals' empty p shells aren't projected on, so their neighbours' counts and shares take in part of that weight.", "These states are calculated without spin–orbit coupling, which would split Ir 5d."], "values": {"filled_shells": {"Ag 4d": {"electrons_per_atom": 9.7, "centre_eV": -3.74, "lower_mark_eV": -5.4, "upper_mark_eV": -2.1}, "Ir 5d": {"electrons_per_atom": 7.5, "centre_eV": -2.78, "lower_mark_eV": -5.9, "upper_mark_eV": -0.6}, "S 3p": {"electrons_per_atom": 4.5, "centre_eV": -4.07, "lower_mark_eV": -6.4, "upper_mark_eV": -0.7}}, "states_at_the_fermi_level_per_eV_per_atom": 0.75, "mean_states_per_eV_per_atom_in_ranges_from_the_fermi_level": {"−1.5 to 0 eV": 0.97, "−0.3 to 0 eV": 0.86, "0 to 0.3 eV": 0.48, "0 to 1.5 eV": 0.096}, "shares_at_the_fermi_level_percent": {"S 3p": 51, "Ir 5d": 37, "Ag 4d": 8, "the rest": 4}, "states_at_the_fermi_level_per_eV_per_atom_of_its_element": {"Ag 4d": 0.43, "Ir 5d": 0.97, "S 3p": 0.67}}, "structure": {"origin_choice": 2, "cell": {"a": 10.127}, "sites": [["Ag", "8a", 0.125, 0.125, 0.125], ["Ir", "16d", 0.5, 0.5, 0.5], ["S", "32e", 0.2664, 0.2664, 0.2664]], "relaxed_in": "r²SCAN", "starting_structure": "a calculated one, made by putting other elements into a structure from the Materials Project or the Crystallography Open Database and relaxing it with the learned potential PET-OMat"}, "ground_state": {"method": "r²SCAN", "program": "our DFT code", "energy_above_hull_meV_per_atom": 20, "magnetic_order": "none"}, "notes_on_the_results": {"notes": ["Within 1.5 eV of the Fermi level the density of states, per eV and atom and averaged over about 0.1 eV, is highest (1.82) at −1.35 eV. It stays above half of that from −1.53 to −1.18 eV, which reaches beyond those 1.5 eV. Unaveraged, it is under 0.002, as in a gap or a very light band, from about +0.23 to +1.68 eV."]}, "run_times": {"this_property": ["Our DFT code, r²SCAN single point with density of states (14 atoms, 6×6×6 k-mesh, 11×11×11 k-mesh for the density of states): 13 s on 16 vCPUs (AMD EPYC)."]}}